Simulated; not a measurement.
{"formula": "Sc8Cu2In", "space_group": "C2/m", "property": "orbital make-up of the electronic states", "method": {"name": "r²SCAN, with Löwdin's projections of the states", "program": "our DFT code", "known_error": "In our tests on 61 crystals, our DFT code and VASP agreed within 0.05 eV on a centre and 1 point on a share nine times in ten, but another choice of orbitals often changes a share by 10 to 60% of itself, and typically moves a centre by 0.1 eV, or by 0.3 for an early metal's d and 0.7 for a metal's p."}, "notes": ["Our DFT code projects the states on free atoms' orbitals, made orthogonal by Löwdin's method, and our own script averages over energy, so counts and shares are approximate.", "A shell's centre is the mean energy of the middle 80% of its filled states, over all its element's atoms, and its marks are the means around their 10% and 90% points. Its count includes its share of the bonds, so a formally empty shell has one too.", "Energies are from the Fermi level, and states are counted down to −12 eV, or −17 for Sc 3d, In 5s and In 5p. A shell may have gaps between its marks, so its centre is a mean and needn't be a level. Weight in a distant band can pull a mark far out, and the centre too.", "Densities of states are of both spins, and are converged to about 5%, except beside narrow peaks and in dips. Those at the Fermi level are averaged over about 0.1 eV, so beside a steep edge they take in its tail.", "The rest of the states lies in shells that aren't named, such as most elements' outer s, or in no orbital, as between the atoms. Most metals' empty p shells aren't projected on, so their neighbours' counts and shares take in part of that weight.", "The d shell of Sc is wide enough to take in part of the neighbours' states, so its weight in the filled states and at the Fermi level can be too high.", "These states are calculated without spin–orbit coupling, which would split In 5p."], "caution": "The crystal's structure or ground state is in some doubt; see the notes after the results.", "values": {"filled_shells": {"Sc 3d": {"electrons_per_atom": 1.9, "centre_eV": -1.14, "lower_mark_eV": -3.4, "upper_mark_eV": -0.2}, "Cu 3d": {"electrons_per_atom": 9.6, "centre_eV": -3.51, "lower_mark_eV": -3.7, "upper_mark_eV": -3.3}, "In 5s": {"electrons_per_atom": 1.3, "centre_eV": -5.79, "lower_mark_eV": -6.6, "upper_mark_eV": -3.3}, "In 5p": {"electrons_per_atom": 3.0, "centre_eV": -1.84, "lower_mark_eV": -3.4, "upper_mark_eV": -0.6}}, "states_at_the_fermi_level_per_eV_per_atom": 0.64, "mean_states_per_eV_per_atom_in_ranges_from_the_fermi_level": {"−1.5 to 0 eV": 0.91, "−0.3 to 0 eV": 0.83, "0 to 0.3 eV": 0.81, "0 to 1.5 eV": 1.18}, "shares_at_the_fermi_level_percent": {"Sc 3d": 80, "In 5p": 4, "Cu 3d": 2, "the rest": 15}, "states_at_the_fermi_level_per_eV_per_atom_of_its_element": {"Sc 3d": 0.7, "Cu 3d": 0.064, "In 5s": 0.015, "In 5p": 0.26}}, "structure": {"cell": {"a": 15.656, "b": 4.632, "c": 7.216, "beta": 115.2}, "sites": [["Sc", "4i", 0.1035, 0, 0.477], ["Sc", "4i", 0.1868, 0, 0.9752], ["Sc", "4i", 0.3228, 0, 0.7326], ["Sc", "4i", 0.4519, 0, 0.2529], ["Cu", "4i", 0.3097, 0, 0.3532], ["In", "2a", 0, 0, 0]], "relaxed_in": "r²SCAN", "starting_structure": "a calculated one from the Alexandria database"}, "ground_state": {"method": "r²SCAN", "program": "our DFT code", "energy_above_hull_meV_per_atom": 45, "magnetic_order": "ferromagnetic", "kind_of_order_is_decided_in_this_method": false}, "notes_on_the_results": {"notes": ["Within 1.5 eV of the Fermi level the density of states, per eV and atom and averaged over about 0.1 eV, is highest (1.73) at +1.10 eV. Within 1.5 eV of the Fermi level it is lowest (0.46) at the lower end of that range.", "The remaining notes are on the crystal's structure and ground state.", "The magnetic order is undecided, since the lowest states are too close to rank with confidence. DFT often gives a metal weak moments that the real one lacks, so this one's may not be real."]}, "run_times": {"this_property": ["Our DFT code, r²SCAN single point with density of states (11 atoms, 384 k-points, 2,250-point k-mesh for the density of states, spin-polarised): 2.8 min on 16 vCPUs (AMD EPYC)."]}}